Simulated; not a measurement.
{"formula": "Bi2MgO4", "space_group": "P4_2/mbc", "property": "refractive index and optical absorption", "method": {"name": "r²SCAN by independent particles, moved to HSE06's gap, without excitons, local fields, phonons or spin–orbit coupling", "program": "dft", "known_error": "In our tests on 54 crystals with direct gaps over 1.2 eV, it missed the refractive index measured below the gap by 3% on average, while Abbe numbers were about a quarter too high, and absorption near the edge was often only half the measured."}, "notes": ["If p, d or f levels of Bi form a band edge, spin–orbit coupling mixes them, which can brighten a weak or forbidden transition, though not one that parity forbids.", "The onsets share the error of HSE06's gap. In our tests on 150 semiconductors to which it gave 1 to 4 eV, HSE06 missed the measured gap by 0.3 eV on average, and was up to about 1 eV too narrow in ionic ones.", "The remaining notes are on the crystal's structure and ground state.", "With spin–orbit coupling a gap in r²SCAN is usually too narrow, so it needn't be nearer the real one than the gap without."], "caution": "Some of these results are doubtful; see the notes after them.", "structure": {"cell": {"a": 8.553, "c": 6.183}, "sites": [["Bi", "8h", 0.1612, 0.1697, 0], ["Mg", "4d", 0, 0.5, 0.25], ["O", "8g", 0.173, 0.673, 0.25], ["O", "8h", 0.1392, 0.4085, 0]], "relaxed_in": "r²SCAN", "starting_structure": "a guess, made by putting other elements into another crystal's structure, and relaxing or resizing it with learned potentials"}, "values": {"refractive_index_at_long_wavelengths": 2.13, "electronic_permittivity": 4.55, "refractive_index_at_589_nm": 2.22, "refractive_index_at_589_nm_by_polarisation": {"across c": 2.23, "along c": 2.2}, "birefringence_at_long_wavelengths": 0.021, "birefringence_at_589_nm": 0.025, "abbe_number": 17, "onset_of_direct_absorption_at_1_per_μm_eV": 3.71, "onset_above_band_gap_eV": 0.31, "onset_of_direct_absorption_at_10_per_μm_eV": 3.91, "direct_absorption_at_589_nm_per_μm": 0, "efficiency_of_an_ideal_solar_cell_0.5_μm_thick_by_direct_absorption_percent": 0.6}, "ground_state": {"method": "r²SCAN", "program": "dft", "energy_above_hull_meV_per_atom": 10, "magnetic_order": "none"}, "notes_on_the_results": {"notes": ["Every transition is moved up by 0.62 eV, which makes the least direct gap 3.40 eV, as in HSE06. That is also its band gap.", "The transition across r²SCAN's least direct gap, at Γ, is forbidden or nearly so: its Kane energy 2|p|²/m is under 0.01 eV. The first transition at that point whose mean Kane energy is 1 eV or more lies 0.49 eV higher.", "Direct absorption that is under 1 per μm, but can still matter in a thick piece, begins at the least direct gap of 3.40 eV.", "The polarisations' onsets lie close together: their spread, from where one reaches 1 per μm to where all do, is 0.02 eV.", "Up to 10 eV, the mean ε₂, smoothed, has peaks of 5.5 at 5.3 eV, 6.0 at 6.4 eV and 5.6 at 7.8 eV.", "Spin–orbit coupling, which is left out, narrows the least direct gap by 0.14 eV, and may move the onsets by as much.", "The remaining notes are on the crystal's structure and ground state.", "Learned potentials relaxed some other structures of this formula and put them higher, and DFT didn't calculate them, so one may still be lower.", "Without spin–orbit coupling, a wide gap in r²SCAN of an oxide of Bi is typically within about 10% of the measured edge of absorption."]}, "run_times": {"this_property": ["HSE06 single point with band energies (28 atoms, 36 k-points, bands at 3 k-points): 63 s on 16 vCPUs (AMD EPYC).", "r²SCAN single point with independent-particle optics, 2 runs (28 atoms, 54 k-points): 43 s (1 k-point for the optics, 47 empty bands) and 14 min (93 empty bands) on 4 vCPUs (AMD EPYC).", "Together these used 76 vCPU-minutes."]}}